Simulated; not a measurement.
{"formula": "Nb2RhPt", "space_group": "P4/mmm", "property": "electric field gradients and quadrupole couplings", "method": {"name": "r²SCAN", "program": "dft", "known_error": "These runs use's own PAW data, which differ from the ground state's."}, "notes": ["The gradients are for atoms at rest. Vzz is the tensor's principal value of largest size. A coupling is the size of eQVzz/h, for the isotope's tabulated quadrupole moment Q (Stone, IAEA, INDC(NDS)-0833, 2021).", "Spin–orbit coupling is left out, which can move the gradients at and beside Pt. In our tests it moved some heavy elements' by next to nothing, and Bi's in Bi₂Se₃ by over half.", "We haven't compared a gradient at Pt with measurement, so the known error doesn't cover it."], "caution": "Some of these results are doubtful; see the notes after them.", "values": {"sites": {"Nb": {"Vzz_1e21_V_per_m2": 1.25, "asymmetry": 0.43, "isotope": "93Nb", "quadrupole_coupling_size_MHz": 9.64, "highest_NQR_line_MHz": 1.58}, "Rh": {"Vzz_1e21_V_per_m2": null}, "Pt": {"Vzz_1e21_V_per_m2": -3.79, "asymmetry": 0.0, "Vzz_axis": "along c"}}}, "structure": {"cell": {"a": 3.987, "c": 3.995}, "sites": [["Nb", "2e", 0, 0.5, 0.5], ["Rh", "1a", 0, 0, 0], ["Pt", "1c", 0.5, 0.5, 0]], "relaxed_in": "r²SCAN", "starting_structure": "a calculated one from the Alexandria database"}, "ground_state": {"method": "r²SCAN", "program": "dft", "energy_above_hull_meV_per_atom": 0, "magnetic_order": "none"}, "notes_on_the_results": {"notes": ["In 10²¹ V/m², Vzz comes out as −0.22 (asymmetry 0.00) at Rh. That isn't given as a value, since it changes much with the k-points.", "By Löwdin's projections in the DFT code, Pt's d orbitals hold 8.80 electrons, and dxy + dx²−y² − (dxz + dyz)/2 − dz² is +0.03, with z along the axis of Vzz. These counts move charge from anions to cations, so they compare only between sites with like neighbours, and to about 0.03 electron. A positive imbalance makes Vzz more positive, but uneven p orbitals, which aren't counted, often outweigh it.", "The gradient at Pt is what is left of large parts that cancel.", "At Nb, a coarser mesh of k-points may change the gradient by up to a quarter, or by 0.04 × 10²¹ V/m² where it is small."]}, "run_times": {"this_property": ["r²SCAN single point with electric field gradients (4 atoms, 15,200 k-points): 1.9 min on 4 vCPUs (Intel Xeon).", "r²SCAN single point with electric field gradients on a coarser k-mesh as a check (4 atoms, 6,300 k-points): 28 s on 4 vCPUs (Intel Xeon).", "r²SCAN single point (4 atoms, 3,168 k-points): 20 s on 4 vCPUs (Intel Xeon).", "Together these used 11 vCPU-minutes."]}}